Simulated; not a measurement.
{"formula": "La(H2PO2)3", "space_group": "P-1", "property": "surface energy and band edges", "of": {"face": "(0 0 1)", "termination": "O, with H2P at 1.23 Å and H at 2.12 Å beneath it as cut"}, "method": {"name": "r²SCAN on a slab, with HSE06 for the band edges that are marked so", "program": "dft", "known_error": "In our tests on ten faces, ionisation energies were on average 0.4 eV off in HSE06 and 0.8 in r²SCAN, and up to 1.1 and 1.7 too low (MgO), and seven faces' affinities 0.3 and 0.4 eV off on average, and up to 0.9 and 1.2; the surface energy is untested."}, "notes": ["The band edges are the crystal's own, and leave out the face's states in the gap.", "The cut isn't flat, but goes round some atoms.", "The cut breaks 4.4 La–O (2.46 Å) bonds per nm², for the two new faces together.", "The slab is bare and stoichiometric. A learned potential (PET-OMat) chose its cut and starting positions, from which r²SCAN relaxed it, with its middle held. A reconstruction may have been missed.", "The remaining notes are on the crystal's structure and ground state.", "The gap in r²SCAN is typically 20 to 30% too narrow, by our tests."], "caution": "Some of these results are doubtful; see the notes after them.", "structure": {"cell": {"a": 6.783, "b": 7.097, "c": 8.862, "alpha": 82.21, "beta": 74.59, "gamma": 71.83}, "sites": [["La", "2i", 0.2288, 0.4203, 0.1441], ["H", "2i", 0.1241, 0.8469, 0.6756], ["H", "2i", 0.1551, 0.9366, 0.8975], ["H", "2i", 0.2927, 0.8232, 0.3349], ["H", "2i", 0.2966, 0.4121, 0.5577], ["H", "2i", 0.3334, 0.0917, 0.5604], ["H", "2i", 0.399, 0.1401, 0.8107], ["P", "2i", 0.1784, 0.2785, 0.5628], ["P", "2i", 0.2204, 0.7756, 0.802], ["P", "2i", 0.3969, 0.8624, 0.1792], ["O", "2i", 0.0166, 0.2873, 0.7191], ["O", "2i", 0.0951, 0.3086, 0.4165], ["O", "2i", 0.1245, 0.612, 0.893], ["O", "2i", 0.2814, 0.0651, 0.1198], ["O", "2i", 0.4271, 0.6875, 0.0834], ["O", "2i", 0.4601, 0.7159, 0.7403]], "relaxed_in": "r²SCAN", "starting_structure": "a measured one from the Crystallography Open Database", "slab": {"atoms": 96, "thickness_A": 25.6, "surface_cell": {"a": 6.78, "b": 7.1, "gamma": 71.8}}}, "values": {"surface_energy_J_per_m2": 0.29, "ionisation_energy_eV": 7.34, "electron_affinity_eV": 1.81, "ionisation_energy_hse06_eV": 8.03, "electron_affinity_hse06_eV": 1.03, "gap_at_face_eV": 5.0, "filled_surface_states_above_valence_top_eV": 0.52, "tensile_surface_stress_averaged_over_directions_N_per_m": 0.1, "outer_atoms_move_out_from_slab_middle_A": {"O": -1.4}}, "ground_state": {"method": "r²SCAN", "program": "dft", "energy_above_hull_meV_per_atom": 48, "magnetic_order": "none"}, "notes_on_the_results": {"notes": ["Relaxing moves H atoms by up to 2.9 Å, so the values are of a face that has rearranged, and may no longer end as it was cut.", "Another cut of this face gives 0.2 J/m²."]}, "run_times": {"this_property": ["The learned potential PET-OMat, first guess at the structure, which DFT may not use (32 atoms): 10 s on 4 vCPUs (AMD EPYC).", "The learned potential PET-OMat, screening and relaxations of candidate slabs, 4 runs: from 5.0 min (at most 128 atoms, 1 face) to 28 min (at most 128 atoms, 16 faces) on 16 vCPUs, summing to 49 min.", "r²SCAN relaxation in a fixed cell, 8 runs (cell with vacuum): from 17 s (64 atoms, 6 k-points, 7 steps) to 74 s (96 atoms, 6 k-points, 7 steps) on 16 vCPUs, summing to 5.6 min.", "r²SCAN single point, 15 runs: from 6 s (32 atoms, 36 k-points) to 50 s (96 atoms, 9 k-points, cell with vacuum) on 16 vCPUs (Intel Xeon), summing to 5.1 min.", "r²SCAN single point with band energies, 4 runs (96 atoms, 9 k-points, cell with vacuum): from 48 s to 88 s (both of those: bands at 20 k-points) on 16 vCPUs (Intel Xeon), summing to 4.2 min.", "r²SCAN single point with band energies, 2 runs (32 atoms, 18 k-points, bands at 1 k-point): 20 s each on 4 vCPUs (Intel Xeon).", "HSE06 single point with band energies (32 atoms, 18 k-points, bands at 2 k-points): 16 s on 16 vCPUs (Intel Xeon).", "HSE06 single point, 4 runs (64 atoms, 4 k-points, cell with vacuum): 47 to 96 s each on 16 vCPUs (Intel Xeon), summing to 4.5 min.", "Together these used 18 vCPU-hours.", "These runs were for 4 cuts of its faces together."]}}